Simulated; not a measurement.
{"formula": "LaPoI", "space_group": "Pmmn", "property": "effective masses", "method": {"name": "r²SCAN+rVV10 without spin–orbit coupling or phonons, as the bare bands' conductivity masses, averaged over each edge's carriers at 300 K", "program": "The DFT code and BoltzTraP2 26.3.1", "known_error": "Without spin–orbit coupling, masses in compounds of Tl, Pb, Bi, Po or At can be far off, and in our tests on two lead chalcogenides were about four times the measured ones or more."}, "notes": ["The layers lie in the ab plane.", "A carrier's mass is the harmonic mean over directions.", "The distance to the next band is the least at one k-point, among the states within 0.1 eV of the edge.", "Spin–orbit coupling on its heavy atoms can change the masses markedly.", "Coordinates of k are in the reciprocal axes of the conventional cell.", "The remaining notes are on the crystal's structure and ground state.", "Nearly all the compounds of Po from which the hull is built are copies of like elements' compounds, so a missing competing phase is likelier than usual.", "Without spin–orbit coupling, the gap in r²SCAN+rVV10 of a compound of Pb, Bi or Po can be far wider than the real one, as it is in PbTe and Bi₂Te₃.", "With spin–orbit coupling a gap in r²SCAN+rVV10 is usually too narrow, so it needn't be nearer the real one than the gap without."], "structure": {"origin_choice": 2, "cell": {"a": 4.663, "b": 6.5, "c": 8.785}, "sites": [["La", "2a", 0.25, 0.25, 0.1496], ["Po", "2b", 0.25, 0.75, 0.118], ["I", "2b", 0.25, 0.75, 0.6034]], "relaxed_in": "r²SCAN+rVV10", "starting_structure": "a guess, made by putting other elements into another crystal's structure, with its cell estimated from like compounds, by learned potentials and a fit to DFT's volumes"}, "values": {"electron_mass_mₑ": 1.2, "electron_masses_by_direction_mₑ": {"along a": 1.1, "along b": 1.2, "along c": 1.4}, "electron_mass_within_layers_mₑ": 1.1, "electron_density_of_states_mass_mₑ": 2.6, "effective_density_of_conduction_states_at_300_K_per_cm3": 1.1e+20, "conduction_bottom_at": "near k = (0.45, 0, 0)", "distance_to_the_next_conduction_band_eV": 0.0, "hole_mass_mₑ": 0.83, "hole_masses_by_direction_mₑ": {"along a": 0.48, "along b": 0.75, "along c": 4.5}, "hole_mass_within_layers_mₑ": 0.59, "hole_density_of_states_mass_mₑ": 1.7, "effective_density_of_valence_states_at_300_K_per_cm3": 5.5e+19, "valence_top_at": "zone-boundary point k = (0, 0, 0.5)", "distance_to_the_next_valence_band_eV": 0.01}, "ground_state": {"method": "r²SCAN+rVV10", "program": "dft", "energy_above_hull_meV_per_atom": 72, "magnetic_order": "none"}, "run_times": {"this_property": ["r²SCAN+rVV10 single point with band energies, 2 runs (6 atoms, 36 k-points): 15 s (bands at 1 k-point) and 29 s (bands at 48 k-points) on 4 vCPUs (Intel Xeon).", "r²SCAN+rVV10 single point with band energies, 5 runs (6 atoms, 36 k-points): from 13 s (bands at 231 k-points) to 43 s (bands at 252 k-points) on 16 vCPUs, summing to 2.6 min.", "BoltzTraP2, band interpolation and Boltzmann transport (6 atoms, 5 bands, 743 irreducible k-points): 17 s on 4 vCPUs (Intel Xeon).", "Together these used 45 vCPU-minutes."]}}